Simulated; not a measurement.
{"formula": "Y2SnI2", "space_group": "P-3m1", "property": "electric field gradients and quadrupole couplings", "method": {"name": "r²SCAN+rVV10", "program": "dft", "known_error": "In our tests on 74 crystals, 83 quadrupole couplings of various elements lay typically 10% from the measured ones, and within 25% four times in five, though small ones can be far off."}, "notes": ["The gradients are for atoms at rest. Vzz is the tensor's principal value of largest size. A coupling is the size of eQVzz/h, for the isotope's tabulated quadrupole moment Q (Stone, IAEA, INDC(NDS)-0833, 2021).", "Spin–orbit coupling is left out, which can move the gradients at and beside Sn and I. In our tests it moved some heavy elements' by next to nothing, and Bi's in Bi₂Se₃ by over half."], "caution": "The crystal's structure or ground state is in some doubt; see the notes after the results.", "structure": {"cell": {"a": 4.363, "c": 10.677}, "sites": [["Y", "2d", "1/3", "2/3", 0.158], ["Sn", "1a", 0, 0, 0], ["I", "2d", "1/3", "2/3", 0.6615]], "relaxed_in": "r²SCAN+rVV10", "starting_structure": "a calculated one from the Alexandria database"}, "values": {"sites": {"Y": {"Vzz_1e21_V_per_m2": 0.44, "asymmetry": 0.0}, "Sn": {"Vzz_1e21_V_per_m2": -0.28, "asymmetry": 0.0}, "I": {"Vzz_1e21_V_per_m2": -2.32, "asymmetry": 0.0, "Vzz_axis": "along c", "isotope": "127I", "quadrupole_coupling_size_MHz": 38.6, "highest_NQR_line_MHz": 11.6}}}, "ground_state": {"method": "r²SCAN+rVV10", "program": "dft", "energy_above_hull_meV_per_atom": 0, "magnetic_order": "none"}, "notes_on_the_results": {"notes": ["By Löwdin's projections, I's p orbital along the axis of Vzz holds 1.78 electrons, and the two across it 1.77 each on average. These counts move charge from anions to cations, so they compare only between sites with like neighbours, and to about 0.03 electron. In our tests an imbalance of under 0.2 electron followed the gradient poorly.", "The remaining notes are on the crystal's structure and ground state.", "In r²SCAN+rVV10, a gap as narrow as this crystal's is often half the real one, or less.", "Spin–orbit coupling takes the ground state's density of states at the Fermi level from 0.00 to 0.04 per eV per atom."]}, "run_times": {"this_property": ["r²SCAN+rVV10 single point with electric field gradients (5 atoms, 605 k-points): 13 s on 4 vCPUs (Intel Xeon).", "r²SCAN+rVV10 single point (5 atoms, 605 k-points): 22 s on 4 vCPUs (Intel Xeon).", "Together these used 2.3 vCPU-minutes."]}}